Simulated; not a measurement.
{"formula": "Y3PdSn3Ge2", "space_group": "P-62m", "property": "optical response and colour of a metal", "method": {"name": "r²SCAN", "program": "dft", "known_error": "In our tests on 21 metals, its reflectance near 633 nm missed the measured one by 4 percentage points in the median, but by 19 to 28 in copper, TiN and AuAl₂, and in an earlier test by 38 in VN."}, "notes": ["The spectrum is that of independent particles, without local fields or spin–orbit coupling. The free electrons' damping isn't calculated, but taken as 0.1 eV. The transitions between bands are smeared by 0.1 eV, and their lifetimes, which would smooth peaks and dips, are left out.", "A reflectance is a flat surface's at normal incidence, and the colour is that of its mirror reflection in daylight. They and ε are means over polarisations. The film is free-standing and has that mean ε, and the sunlight is AM1.5G. The sphere is far smaller than the wavelength, and a value for a range is a mean over photon energy.", "The lowest plasmon is taken as the first energy at which ε₁ rises through zero with an ε₂ under 2, or under 5 if that zero is sharp. The strongest peak of energy loss can lie far higher. Over 8 eV ε₁ often grazes zero, so the plasmon can be many eV wide, and another zero could have counted. Its energy hasn't been tested against measurement."], "values": {"unscreened_plasma_energy_of_free_electrons_eV": 3.87, "least_unscreened_plasma_energy_over_polarisations_eV": 2.96, "polarisation_of_plasmon_and_onset": "across c", "lowest_plasmon_eV": 14.19, "interband_onset_eV": null, "reflectance_percent": {"450 nm": 52, "550 nm": 57, "633 nm": 57, "650 nm": 56}, "permittivity_at_633_nm": {"ε1": -2.7, "ε2": 24}, "interband_ε2": {"0.5 eV": 104, "0.75 eV": 42, "1 eV": 32, "1.25 eV": 20, "1.5 eV": 23, "2 eV": 23, "3 eV": 15, "5 eV": 8.4}, "plasmonic_quality_−ε1/ε2_at_633_nm": 0.11, "colour_CIELAB": {"L*": 80, "a*": -1, "b*": 3, "C*": 4}, "sunlight_absorbed_by_an_opaque_piece_percent": 40, "daylight_through_a_10_nm_film_percent": 21, "width_of_hyperbolic_range_eV": 0.0, "absorption_of_a_small_sphere_in_water_um2_per_um3": {"400 to 700 nm": 14, "700 to 1350 nm": 6.0}, "mean_interband_ε2_from_800_to_2500_nm": 37}, "structure": {"cell": {"a": 7.527, "c": 4.215}, "sites": [["Y", "3f", 0.4026, 0, 0], ["Pd", "1a", 0, 0, 0], ["Sn", "3g", 0.7525, 0, 0.5], ["Ge", "2d", "1/3", "2/3", 0.5]], "relaxed_in": "r²SCAN", "starting_structure": "a calculated one from the Alexandria database"}, "ground_state": {"method": "r²SCAN", "program": "dft", "energy_above_hull_meV_per_atom": 92, "magnetic_order": "none"}, "notes_on_the_results": {"notes": ["The free electrons' plasma energy is 3.87 eV (4.3 across c and 3.0 along c). The plasmon is given for light polarised across c, where the crystal conducts best. That polarisation's ε₁ first rises through zero at 1.34 eV, but with an ε₂ of 25 that is too damped to count as a plasmon. The lowest zero that is sharp, or has little loss, is the plasmon at 14.19 eV.", "Up to 8 eV, the mean ε₂ of the transitions between bands has a local peak of 27 at 1.8 eV. For light polarised across c, the ε₂ of the transitions between bands is already over 1 at 0.3 eV, the lowest energy that is looked at, so no onset is given. A clear window, in which it stays under 1 just above the plasmon, is looked for only where the plasmon lies under 5 eV.", "At 633 nm, by axis, ε is −6.9 + 30i across c and 5.6 + 13i along c. Depending on the polarisation, it reflects 64% across c and 41% along c, a contrast of 23 points.", "The absorption of a small sphere of it in water has no strong, clear peak between 0.5 and 5 eV, but rises to 63 μm² per μm³ by 5 eV. The sphere's plasmon needs ε₁ near −3.5 and a small ε₂.", "From 1.78 eV to 3.99 eV, ε₁ is negative for one polarisation and positive for another, and that is the widest of several such stretches. But to count as hyperbolic it has to be larger in size than ε₂ in both, and no such range is 0.05 eV wide. Within that stretch it comes nearest at 3.44 eV, where ε is −5.9 + 12i across c and 4.6 + 9.9i along c."]}, "run_times": {"this_property": ["r²SCAN single point with independent-particle optics (9 atoms, 360 k-points, 141 bands, k·p interpolation between the k-points): 75 s on 4 vCPUs (AMD EPYC)."]}}